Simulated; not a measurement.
{"formula": "ZnSiN2", "space_group": "Pna2_1", "property": "relaxed structure and ground state", "method": {"name": "PBEsol", "program": "VASP 6.6.1", "in_general": "The crystal is relaxed with density functional theory in VASP, a plane-wave PAW code, using PBEsol, a GGA functional, with spin. DFT starts from a learned potential's guess (PET-MAD or PET-OMat) where that lies near the starting structure, and from the starting structure too where the guess goes far. A few collinear magnetic orders are tried wherever a moment survives, and the relaxation keeps the starting symmetry unless such an order lowers it. All this is at 0 K, for perfectly ordered crystals, without zero-point energy, spin–orbit coupling, a Hubbard U or long-range dispersion forces. VASP gives the energies, forces and stresses, and our own optimiser moves the atoms and the cell, with the stress corrected for the finite cutoff."}, "structure": {"cell": {"a": 5.239, "b": 6.237, "c": 5.026}, "sites": [["Zn", "4a", 0.0842, 0.1246, 0], ["Si", "4a", 0.0734, 0.6251, 0], ["N", "4a", 0.0568, 0.6003, 0.3471], ["N", "4a", 0.1063, 0.1503, 0.4031]], "relaxed_in": "PBEsol", "starting_structure": "a calculated one from the Materials Project", "before_relaxation": {"space_group": "Pna2_1", "cell": {"a": 5.239, "b": 6.252, "c": 5.025}, "sites": [["Zn", "4a", 0.0835, 0.1244, 0], ["Si", "4a", 0.0727, 0.6251, 0.0006], ["N", "4a", 0.0557, 0.5985, 0.3462], ["N", "4a", 0.108, 0.1522, 0.4054]]}}, "values": {"volume_Å3_per_atom": 10.26, "density_g_per_cm3": 4.91, "formation_energy_eV_per_atom": -0.908, "band_gap_eV": 3.4, "least_direct_gap_eV": 3.61, "magnetic_order": "none"}, "notes_on_the_results": {"notes": ["Relaxed ZnSiN₂: space group Pna2_1, 16 atoms in the primitive cell, 10.26 Å³ per atom, 4.91 g/cm³", "Neighbours: Zn has 4 N (1 at 2.02 and 3 at 2.04 Å) [ZnN₄ tetrahedron, angles 105 to 116°]. Si has 4 N (1 at 1.74, 2 at 1.75 and 1 at 1.76 Å) [SiN₄ tetrahedron]. N1 has 2 Si at 1.74 and 1.75 Å (122° apart) and 2 Zn at 2.02 and 2.04 Å. N2 has 2 Si at 1.75 and 1.76 Å (120° apart) and 2 Zn at 2.04 Å. The shortest Zn–Si distance is 3.00 Å, Si–Si 3.05 Å and Zn–Zn 3.05 Å.", "Formation energy: −0.908 eV per atom, from hcp Zn (space group P6_3/mmc), Si (space group Fd-3m) and N₂ molecules.", "Magnetism: no moments survive from a start with parallel spins.", "Band gap (PBEsol): 3.40 eV, indirect, from the zone-boundary point k = (0, 0.5, 0.5) to Γ. The least direct gap is 3.61 eV, at Γ. Here k is in the reciprocal axes of the conventional cell."]}, "run_times": {"this_calculation": ["VASP, PBEsol single point, 2 runs (16 atoms): 27 s (36 k-points, spin-polarised, light settings) and 32 s (120 k-points) on 32 vCPUs (AMD EPYC).", "The learned potential PET-OMat, finite-difference Hessian to precondition DFT's relaxation (16 atoms): 5 s on 4 vCPUs (AMD EPYC).", "VASP, PBEsol relaxation (16 atoms, 36 k-points, 3 steps): 44 s on 32 vCPUs (AMD EPYC).", "VASP, PBEsol single point with band energies (16 atoms, 72 k-points, bands at 139 k-points): 83 s on 32 vCPUs (AMD EPYC).", "Together these used 1.7 vCPU-hours."]}}